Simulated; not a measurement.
{"formula": "Pt3Zn3Ga", "space_group": "R-3m", "property": "orbital make-up of the electronic states", "method": {"name": "r²SCAN, with Löwdin's projections of the states", "program": "our DFT code", "known_error": "In our tests on 61 crystals, our DFT code and VASP agreed within 0.05 eV on a centre and 1 point on a share nine times in ten, but another choice of orbitals often changes a share by 10 to 60% of itself, and typically moves a centre by 0.1 eV, or by 0.3 for an early metal's d and 0.7 for a metal's p."}, "notes": ["Our DFT code projects the states on free atoms' orbitals, made orthogonal by Löwdin's method, and our own script averages over energy, so counts and shares are approximate.", "A shell's centre is the mean energy of the middle 80% of its filled states, over all its element's atoms, and its marks are the means around their 10% and 90% points. Its count includes its share of the bonds, so a formally empty shell has one too.", "In our tests against measurement (in arXiv:1505.05245 and arXiv:2007.11150), r²SCAN put the d states of Zn and Cd 1.6 to 3.2 eV too high.", "Energies are from the Fermi level, and states are counted down to −12 eV, or −17 for Zn 3d, Ga 4s and Ga 4p. A shell may have gaps between its marks, so its centre is a mean and needn't be a level. Weight in a distant band can pull a mark far out, and the centre too.", "Densities of states are of both spins, and are converged to about 5%, except beside narrow peaks and in dips. Those at the Fermi level are averaged over about 0.1 eV, so beside a steep edge they take in its tail.", "These states are calculated without spin–orbit coupling, which would split Pt 5d."], "caution": "Some of these results are doubtful; see the notes after them.", "structure": {"cell": {"a": 8.491, "c": 5.261}, "sites": [["Pt", "9d", 0.5, 0, 0.5], ["Zn", "9e", 0.5, 0, 0], ["Ga", "3a", 0, 0, 0]], "relaxed_in": "r²SCAN", "starting_structure": "a calculated one from the Alexandria database"}, "values": {"filled_shells": {"Pt 5d": {"electrons_per_atom": 9.3, "centre_eV": -3.88, "lower_mark_eV": -6.5, "upper_mark_eV": -2.1}, "Zn 3d": {"electrons_per_atom": 10.0, "centre_eV": -7.7, "lower_mark_eV": -8.2, "upper_mark_eV": -6.7}, "Ga 4s": {"electrons_per_atom": 1.3, "centre_eV": -7.62, "lower_mark_eV": -10.1, "upper_mark_eV": -2.1}, "Ga 4p": {"electrons_per_atom": 2.6, "centre_eV": -4.49, "lower_mark_eV": -8.1, "upper_mark_eV": -0.7}}, "states_at_the_fermi_level_per_eV_per_atom": 0.26, "mean_states_per_eV_per_atom_in_ranges_from_the_fermi_level": {"−1.5 to 0 eV": 0.28, "−0.3 to 0 eV": 0.24, "0 to 0.3 eV": 0.31, "0 to 1.5 eV": 0.33}, "shares_at_the_fermi_level_percent": {"Pt 5d": 32, "Ga 4p": 18, "Ga 4s": 4, "Zn 3d": 1, "the rest": 45}, "states_at_the_fermi_level_per_eV_per_atom_of_its_element": {"Pt 5d": 0.2, "Zn 3d": 0.005, "Ga 4s": 0.071, "Ga 4p": 0.33}}, "ground_state": {"method": "r²SCAN", "program": "our DFT code", "energy_above_hull_meV_per_atom": 80, "magnetic_order": "none"}, "notes_on_the_results": {"notes": ["Within 1.5 eV of the Fermi level the density of states, per eV and atom and averaged over about 0.1 eV, is highest (0.70) at −0.65 eV. It stays above half of that from −0.78 to −0.43 eV. Within 1.5 eV of the Fermi level it is lowest (0.13) at −1.20 eV.", "The rest of the states lies in shells that aren't named, such as most elements' outer s, or in no orbital, as between the atoms. At the Fermi level it is so large that the named shells are a poor description. Most metals' empty p shells aren't projected on, so their neighbours' counts and shares take in part of that weight."]}, "run_times": {"this_property": ["Our DFT code, r²SCAN single point with density of states (7 atoms, 8×8×8 k-mesh, 15×15×15 k-mesh for the density of states): 13 s on 16 vCPUs (AMD EPYC)."]}}